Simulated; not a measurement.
{"formula": "Ag2Au5Al", "space_group": "Pbam", "property": "orbital make-up of the electronic states", "method": {"name": "r²SCAN, with Löwdin's projections of the states", "program": "our DFT code", "known_error": "In our tests on 61 crystals, our DFT code and VASP agreed within 0.05 eV on a centre and 1 point on a share nine times in ten, but another choice of orbitals often changes a share by 10 to 60% of itself, and typically moves a centre by 0.1 eV, or by 0.3 for an early metal's d and 0.7 for a metal's p."}, "notes": ["Our DFT code projects the states on free atoms' orbitals, made orthogonal by Löwdin's method, and our own script averages over energy, so counts and shares are approximate.", "A shell's centre is the mean energy of the middle 80% of its filled states, over all its element's atoms, and its marks are the means around their 10% and 90% points. Its count includes its share of the bonds, so a formally empty shell has one too.", "Energies are from the Fermi level, and states are counted down to −12 eV, or −17 for Al 3p. A shell may have gaps between its marks, so its centre is a mean and needn't be a level. Weight in a distant band can pull a mark far out, and the centre too.", "Densities of states are of both spins, and are converged to about 5%, except beside narrow peaks and in dips. Those at the Fermi level are averaged over about 0.1 eV, so beside a steep edge they take in its tail.", "These states are calculated without spin–orbit coupling, which would split Au 5d."], "caution": "Some of these results are doubtful; see the notes after them.", "values": {"filled_shells": {"Ag 4d": {"electrons_per_atom": 9.8, "centre_eV": -4.69, "lower_mark_eV": -6.4, "upper_mark_eV": -3.0}, "Au 5d": {"electrons_per_atom": 9.7, "centre_eV": -4.67, "lower_mark_eV": -6.5, "upper_mark_eV": -2.9}, "Al 3p": {"electrons_per_atom": 2.5, "centre_eV": -4.49, "lower_mark_eV": -7.4, "upper_mark_eV": -0.6}}, "states_at_the_fermi_level_per_eV_per_atom": 0.28, "mean_states_per_eV_per_atom_in_ranges_from_the_fermi_level": {"−1.5 to 0 eV": 0.28, "−0.3 to 0 eV": 0.26, "0 to 0.3 eV": 0.28, "0 to 1.5 eV": 0.25}, "shares_at_the_fermi_level_percent": {"Al 3p": 20, "Au 5d": 18, "Ag 4d": 5, "the rest": 57}, "states_at_the_fermi_level_per_eV_per_atom_of_its_element": {"Ag 4d": 0.056, "Au 5d": 0.082, "Al 3p": 0.45}}, "structure": {"cell": {"a": 5.638, "b": 11.279, "c": 4.325}, "sites": [["Ag", "4g", 0.1851, 0.1444, 0], ["Au", "2b", 0, 0, 0.5], ["Au", "4g", 0.1922, 0.4015, 0], ["Au", "4h", 0.0364, 0.7322, 0.5], ["Al", "2d", 0, 0.5, 0.5]], "relaxed_in": "r²SCAN", "starting_structure": "a calculated one from the Alexandria database"}, "ground_state": {"method": "r²SCAN", "program": "our DFT code", "energy_above_hull_meV_per_atom": 20, "magnetic_order": "none"}, "notes_on_the_results": {"notes": ["Within 1.5 eV of the Fermi level the density of states, per eV and atom and averaged over about 0.1 eV, is highest (0.31) at −0.60 eV. Within 1.5 eV of the Fermi level it is lowest (0.24) at +1.00 eV.", "The rest of the states lies in shells that aren't named, such as most elements' outer s, or in no orbital, as between the atoms. At the Fermi level it is so large that the named shells are a poor description. Most metals' empty p shells aren't projected on, so their neighbours' counts and shares take in part of that weight."]}, "run_times": {"this_property": ["Our DFT code, r²SCAN single point with density of states (16 atoms, 224 k-points, 1,080-point k-mesh for the density of states): 53 s on 16 vCPUs (AMD EPYC)."]}}